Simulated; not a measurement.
{"formula": "Mg2Sb", "space_group": "P4/nmm", "property": "plasma frequency and Fermi velocity", "method": {"name": "r²SCAN", "program": "The DFT code and BoltzTraP2 26.3.1", "known_error": "In our tests on 28 metals, its plasma frequencies missed the measured ones by 13% in the median and were mostly too high, most of all in the magnets Fe and FeSn, at 1.7 and 2.6 times the measured."}, "notes": ["BoltzTraP2 interpolated the bands from 147 irreducible k-points. The sums over the Fermi surface are at 300 K, without spin–orbit coupling. The plasma frequency is Drude's, unscreened. All electrons are taken to have one mean free path λ, which isn't calculated. Correlations that make electrons heavier are left out."], "caution": "The crystal's structure or ground state is in some doubt; see the notes after the results.", "values": {"plasma_frequency_eV": 5.37, "rms_fermi_velocity_1e5_m_per_s": 8.47, "resistivity_times_mean_free_path_1e-16_ohm_m2": 15.4, "lowest_plasma_frequency_eV": 3.87, "highest_plasma_frequency_eV": 5.98, "resistivity_times_mean_free_path_along_best_axis_1e-16_ohm_m2": 12.9, "resistivity_times_mean_free_path_along_worst_axis_1e-16_ohm_m2": 24.7}, "structure": {"origin_choice": 2, "cell": {"a": 4.451, "c": 7.244}, "sites": [["Mg", "2a", 0.75, 0.25, 0], ["Mg", "2c", 0.25, 0.25, 0.3308], ["Sb", "2c", 0.25, 0.25, 0.7319]], "relaxed_in": "r²SCAN", "starting_structure": "a calculated one from the Alexandria database"}, "ground_state": {"method": "r²SCAN", "program": "dft", "energy_above_hull_meV_per_atom": 143, "magnetic_order": "none"}, "notes_on_the_results": {"notes": ["The plasma frequency is 5.98 eV in the ab plane and 3.87 along c, with a root mean square of 5.37. On their own k-mesh, these sums have 0.37 states per eV and atom at the Fermi level.", "The resistivity times λ is 12.9 × 10⁻¹⁶ Ω m² in the ab plane and 24.7 along c, with a harmonic mean of 15.4.", "The remaining notes are on the crystal's structure and ground state.", "Another structure of this formula, one built by analogy in space group I4/mmm, lies 67 meV per atom below the crystal."]}, "run_times": {"this_property": ["r²SCAN single point with band energies, 2 runs (6 atoms, 300 k-points): 11 s (bands at 65 k-points) and 21 s (bands at 147 k-points) on 4 vCPUs (Intel Xeon).", "r²SCAN single point with band energies (6 atoms, 300 k-points, bands at 320 k-points): 7 s on 16 vCPUs (Intel Xeon).", "BoltzTraP2, band interpolation and Boltzmann transport, 2 runs (6 atoms, 4 bands): 7 s (147 irreducible k-points) and 9 s (65 irreducible k-points) on 4 vCPUs (AMD EPYC).", "Together these used 5.1 vCPU-minutes."]}}